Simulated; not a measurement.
{"formula": "Sr2IrPtSn4", "space_group": "Amm2", "property": "plasma frequency and Fermi velocity", "method": {"name": "r²SCAN", "program": "The DFT code and BoltzTraP2 26.3.1", "known_error": "In our tests on 28 metals, its plasma frequencies missed the measured ones by 13% in the median and were mostly too high, most of all in the magnets Fe and FeSn, at 1.7 and 2.6 times the measured."}, "notes": ["BoltzTraP2 interpolated the bands from 192 irreducible k-points. The sums over the Fermi surface are at 300 K, without spin–orbit coupling. The plasma frequency is Drude's, unscreened. All electrons are taken to have one mean free path λ, which isn't calculated. Correlations that make electrons heavier are left out."], "structure": {"cell": {"a": 7.682, "b": 4.379, "c": 11.795}, "sites": [["Sr", "2a", 0, 0, 0], ["Sr", "2b", 0.5, 0, 0.1202], ["Ir", "2a", 0, 0, 0.2726], ["Pt", "2b", 0.5, 0, 0.8462], ["Sn", "4c", 0.1983, 0, 0.7151], ["Sn", "4c", 0.2955, 0, 0.4049]], "relaxed_in": "r²SCAN", "starting_structure": "a calculated one from the Open Quantum Materials Database"}, "values": {"plasma_frequency_eV": 4.17, "rms_fermi_velocity_1e5_m_per_s": 6.76, "resistivity_times_mean_free_path_1e-16_ohm_m2": 19.9, "lowest_plasma_frequency_eV": 3.67, "highest_plasma_frequency_eV": 4.46, "resistivity_times_mean_free_path_along_best_axis_1e-16_ohm_m2": 17.7, "resistivity_times_mean_free_path_along_worst_axis_1e-16_ohm_m2": 24.6}, "ground_state": {"method": "r²SCAN", "program": "dft", "energy_above_hull_meV_per_atom": 9, "magnetic_order": "none"}, "notes_on_the_results": {"notes": ["The plasma frequency is 4.46 eV along a, 4.34 along b and 3.67 along c, with a root mean square of 4.17. On their own k-mesh, these sums have 0.36 states per eV and atom at the Fermi level.", "The resistivity times λ is 17.7 × 10⁻¹⁶ Ω m² along a, 18.6 along b and 24.6 along c, with a harmonic mean of 19.9."]}, "run_times": {"this_property": ["r²SCAN single point with band energies (8 atoms, 240 k-points, bands at 83 k-points): 41 s on 4 vCPUs (AMD EPYC).", "r²SCAN single point with band energies, 2 runs (8 atoms, 240 k-points): 18 s (bands at 320 k-points) and 19 s (bands at 192 k-points) on 16 vCPUs (AMD EPYC).", "BoltzTraP2, band interpolation and Boltzmann transport, 2 runs (8 atoms, 5 bands): 5 s (192 irreducible k-points) and 7 s (83 irreducible k-points) on 4 vCPUs (Intel Xeon).", "Together these used 13 vCPU-minutes."]}}